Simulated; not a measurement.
{"film": "amorphous InGaZnO₄ of low density (5.53 g/cm³)", "defect": "one added H", "method": "Plane-wave PAW DFT in VASP 6.6.1, with the potentials In_d, Ga_d_GW, Zn, O and H, at 450 eV, in a periodic amorphous cell of about 72 metal atoms, made self-consistent at the one k-point (¼, ¼, ¼). Each run begins with a rough one in PBEsol, which in a charged cell gives a BRMIX warning, as it starts from neutral atoms. Every run is a single point at a structure that r²SCAN relaxed in our DFT code, in a cell that a learned potential had quenched. A defect's structure is a minimum from a search about one site. It needn't be the lowest there, nor its charge the stable one. The cell has one defect for about 100 O, and a uniform background cancels any charge. Its O are matched to the perfect film's by the least movement, which also names any vacant site, and a distance from the defect is from the nearest of that site and its H. r²SCAN and LAK are meta-GGAs, and HSE06 is a screened hybrid. A quadrupole coupling, as NMR sees it, is C_Q = eQV_zz/h, where V_zz is the largest principal value in size of the electric field gradient at the nucleus, with the atoms at rest and no spin. η is that tensor's asymmetry, from 0 to 1, and near 1 the sign of C_Q means little. Q is 2.85783 for ²H, −25.58 for ¹⁷O, 772 for ¹¹⁵In, 107 for ⁷¹Ga and 122 for ⁶⁷Zn, in mb (Pyykkö, Mol. Phys. 116, 1328, 2018), the last good to 8%. The cores are frozen, so their polarisation is left out. The atoms described are any H, any hydroxyl's O, the nearest metal to any H on metal and, where electrons are trapped, the nearby metal or pair of metals whose spheres gain most s electrons in r²SCAN. Beside an H, those must also match the metals that hold the electrons in our DFT code. If that leaves no O or no metal, the most changed one is added, which is that within 4 Å whose 1s level the defect moves most, up or down. In, Ga and Zn count as bonded to O within 2.65, 2.35 and 2.5 Å, and to H within 2.45, 2.2 and 2.25, and H to O within 1.3.", "film's_making": "The film is modelled by 8 cubic, periodic and stoichiometric cells of 168 atoms, with no surface and no hydrogen of their own. A learned potential cooled each from a melt, at 10 K/ps from 1,900 to 700 K, in a swollen box that it then released, which left it less dense, with wider voids. r²SCAN relaxed the cells to zero pressure, though a cube keeps a shear stress of about 1 GPa, and aged them: it put a vacancy (neutral, and +2) or a proton at each O, or a hydride beside each metal atom, relaxed, undid that and relaxed again, and kept any form that was over 0.04 eV lower with no O–O or metal–metal bond. A wider search can still find lower ones. A sputtered or ALD film isn't made so, and its structure may differ.", "known_errors": "Against PySCF's r²SCAN with all electrons in 11 small molecules, the gradients at In, Ga and Zn were on average 10 to 12% too small with the usual potentials, and 2 to 4% with semicore ones, which free the next s and p shells. With either they were about 4% too small at O, and 3% too large at H. In four cells of amorphous InGaZnO₄, semicore potentials raised In's by 10%, Ga's by 9% and Zn's by 4%. No value here is corrected for that. In five defects' cells with the usual potentials, a cutoff of 600 eV or four k-points moved an element's in r²SCAN by under 1% on average. No larger cell was tried, and no second code has repeated a film.", "lab_check": "Against seven measured couplings of Zn, Ga and O in crystalline oxides and hydroxides, r²SCAN's median miss was 20%, which misses our bar of 15%, LAK's 20% and HSE06's 18%. r²SCAN's were 20 to 26% too small at three Ga, 43% at the one Zn, and up to 17% too large at three O. With semicore potentials, which we tried afterwards, its median miss was 18%. We found none at In or H, or in a film.", "series": "Quadrupole couplings: added H atoms in amorphous InGaZnO₄ of low density (5.53 g/cm³)", "cell": {"name": "cell 7, site 136", "atoms_with_no_defect": "In24 Ga24 Zn24 O96", "side_Å": 13.14, "film's_density_g/cm³": 5.53}, "charge": "−1", "hydrogen_is": "a hydroxyl", "atoms_within_4_Å_of_the_defect_or_described_below,_by_their_numbers_in_this_cell,_xyz_in_Å": "H 168: 0.00 0.00 0.00; O 131: -0.42 -0.79 0.40; O 109: 1.41 1.00 -0.21; Ga 41: 2.16 -0.50 -0.94; In 4: -1.49 -0.04 2.08; O 88: -0.76 1.87 -1.59; O 119: 0.97 -1.38 -2.03; In 5: -0.76 -2.28 -1.22; Ga 31: 1.52 1.75 1.46; O 136: 0.46 0.77 2.62; Ga 35: 1.02 2.24 -1.62; In 16: 1.21 -2.18 1.84; O 128: 2.63 -1.59 0.53; In 21: -2.15 0.04 -2.43; O 122: 0.14 -3.48 0.52; O 130: -0.57 -1.99 2.87; O 137: 1.80 1.10 -2.87; O 149: -3.36 -0.47 1.14; O 157: 0.61 3.40 1.71; Ga 36: -2.20 2.97 -1.38; O 99: -2.45 1.99 2.39; O 126: -2.52 -3.07 -0.27", "about_this_form": ["Its H is bonded as at charge +1, and metals nearby trap the two further electrons. Except in Ga-rich films with no In, such forms nearly always lie over their site's form at +1 in HSE06, even with the Fermi level at the conduction edge."], "nuclei": [{"nucleus": "²H of atom 168", "is": "a hydroxyl's H", "neighbours_(and_how_many_O_each_metal_has)": "nearest O at 0.978 and 1.75 Å; its O has In at 2.12 Å (6 O), In at 2.23 Å (5 O), In at 2.58 Å (5 O)", "C_Q_MHz": {"r²SCAN": 0.245, "LAK": 0.244, "HSE06": 0.247}, "η": {"r²SCAN": 0.1, "LAK": 0.1, "HSE06": 0.1}}, {"nucleus": "¹⁷O of atom 131", "is": "a hydroxyl's O", "neighbours_(and_how_many_O_each_metal_has)": "In at 2.12 Å (6 O), In at 2.23 Å (5 O), In at 2.58 Å (5 O); H at 0.978 Å", "from_the_defect_Å": 0.98, "in_the_perfect_film": "Zn at 1.96 Å (4 O), In at 2.01 Å (5 O), In at 2.07 Å (5 O)", "moved_from_there_Å": 2.15, "in_the_perfect_film_in_r²SCAN": {"C_Q_MHz": -3.44, "η": 0.77}, "C_Q_MHz": {"r²SCAN": -4.95, "LAK": -5.3, "HSE06": -4.96}, "η": {"r²SCAN": 0.93, "LAK": 0.8, "HSE06": 0.98}}, {"nucleus": "¹¹⁵In of atom 21", "is": "a metal with a share of the trapped electrons", "neighbours": "O at 2.15, 2.15, 2.27 and 2.45 Å; nearest metal In at 2.97 Å", "from_the_defect_Å": 3.25, "in_the_perfect_film": "O at 2.01, 2.12, 2.13, 2.14 and 2.21 Å; nearest metal Ga at 3.01 Å", "moved_from_there_Å": 0.64, "s_electrons_gained_in_r²SCAN": 0.17, "in_the_perfect_film_in_r²SCAN": {"C_Q_MHz": 97, "η": 0.57}, "C_Q_MHz": {"r²SCAN": -233, "LAK": -248, "HSE06": -254}, "η": {"r²SCAN": 0.67, "LAK": 0.61, "HSE06": 0.66}}], "other_atoms_within_4_Å": {"columns": "the atom (and its neighbours), its distance from the defect in Å, C_Q in MHz in the perfect film in r²SCAN, the same here in r²SCAN, LAK and HSE06, and η here in r²SCAN", "rows": ["O 109 (Ga3) 1.74 4.34 -4.58 -4.39 -4.71 0.97", "Ga 41 (4 O) 2.41 17.8 16.8 17.1 17.4 0.73", "In 4 (6 O, was 5 O) 2.56 289 172 170 182 0.78", "O 88 (InGa2) 2.57 5.50 4.99 4.63 5.17 0.49", "O 119 (In2Ga) 2.64 4.62 3.82 3.55 4.05 0.38", "In 5 (5 O) 2.70 410 197 193 208 0.51", "Ga 31 (4 O) 2.74 14.0 13.2 13.2 13.4 0.95", "O 136 (InGaZn) 2.77 4.39 3.63 3.29 3.85 0.63", "Ga 35 (5 O, was 4 O) 2.95 -17.9 -19.5 -19.6 -20.5 0.76", "In 16 (5 O, was 4 O) 3.10 319 -347 -343 -372 0.39", "O 128 (InGaZn) 3.12 -4.69 -4.79 -4.49 -5.00 0.88", "O 122 (In4) 3.52 -1.61 -2.31 -2.15 -2.42 0.48", "O 130 (In3Zn, was In3) 3.54 3.36 3.29 3.05 3.40 0.46", "O 137 (In2Ga) 3.57 3.87 3.36 3.11 3.56 0.35", "O 149 (In2Zn) 3.57 -3.28 2.91 2.67 3.10 0.64", "O 157 (Ga2Zn) 3.85 5.88 6.03 5.70 6.17 0.04", "Ga 36 (4 O) 3.95 -27.1 -19.4 -19.5 -20.4 0.23", "O 99 (In2GaZn) 3.96 -2.72 -2.97 -2.89 -3.03 0.88", "O 126 (In2Zn2) 3.99 1.45 0.92 0.97 0.98 0.93"]}, "run_times": ["r²SCAN ground state, with core levels and field gradients, in VASP, 2 runs (168 to 169 atoms): 660 to 681 s each on 16 vCPUs (AMD EPYC, Intel Xeon).", "LAK ground state, with core levels and field gradients, in VASP (169 atoms): 875 s on 16 vCPUs (AMD EPYC).", "HSE06 ground state, with core levels and field gradients, in VASP (169 atoms): 2,857 s on 16 vCPUs (Intel Xeon)."]}